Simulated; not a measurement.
{"formula": "Cu2CoSeO6", "space_group": "P-1", "property": "magnetic ground state among collinear orders", "method": {"name": "r²SCAN+U (U = 2.3 eV on Co)", "program": "dft", "known_error": "On oxides and halides with a U in our tests, it told rightly whether a magnet has a net moment or is an antiferromagnet in 158 of 184, missed measured ordered moments by 0.3 μB on average, and gave an order to 10 of 11 that really have none. Its competing phases and elements may have used any of our builds. Put on one zero, their energies agreed within 0.13 meV per atom in nine of ten, but about one magnetic run in fifty ended in another state."}, "notes": ["The moments are spins alone, and a site's is that within a sphere whose radius is about 0.4 of its atom's shortest bond.", "A label such as Cu2 counts that element's sites, in the structure's order.", "r²SCAN binds monovalent Cu in oxides too weakly against divalent Cu and the metal, by about 0.1 eV for each Cu atom in our test against measurement. So it makes Cu₂O unstable against CuO and Cu, though the real one is stable.", "With a U, an order of the d orbitals can distort a crystal far more than it really does."], "caution": "Some of these results are doubtful; see the notes after them.", "structure": {"cell": {"a": 5.3, "b": 5.654, "c": 6.905, "alpha": 84.69, "beta": 85.42, "gamma": 87.74}, "sites": [["Cu", "2i", 0.221, 0.1475, 0.2521], ["Cu", "2i", 0.2606, 0.6333, 0.935], ["Co", "2i", 0.2514, 0.6167, 0.4236], ["Se", "2i", 0.2415, 0.2133, 0.7531], ["O", "2i", 0.0652, 0.6362, 0.1806], ["O", "2i", 0.1171, 0.2534, 0.5046], ["O", "2i", 0.1238, 0.9292, 0.8137], ["O", "2i", 0.3418, 0.2703, 0.9957], ["O", "2i", 0.383, 0.5178, 0.6867], ["O", "2i", 0.4581, 0.8981, 0.3298]], "relaxed_in": "r²SCAN+U (U = 2.3 eV on Co)", "starting_structure": "a calculated one from the Alexandria database"}, "values": {"magnetic_order": "antiferromagnetic", "kind_of_order_is_decided_in_this_method": true, "net_moment_μB_per_formula_unit": 0.0, "site_moments_μB": {"Cu2": [0.61, -0.61], "Cu1": [0.61, -0.61], "Co": [2.52, -2.52], "O1": [0.08, -0.08], "O5": [0.03, -0.03], "O3": [0.08, -0.08]}, "list_of_orders": [{"order": "the ground state's order (spins opposed in none of the Co–Co pairs at 3.05 Å, none at 3.12 Å, none at 5.19 Å and all at 6.47 Å)", "energy_meV_per_magnetic_atom": -2.8}, {"order": "parallel spins on Co with Cu2 and Cu1 opposed", "energy_meV_per_magnetic_atom": 0}, {"order": "spins opposed in all of the Co–Co pairs at 3.05 Å, all at 3.12 Å, none at 5.19 Å and none at 6.47 Å", "energy_meV_per_magnetic_atom": 0.9}, {"order": "spins opposed in none of the Co–Co pairs at 3.05 Å, none at 3.12 Å, all at 5.19 Å and all at 6.47 Å", "energy_meV_per_magnetic_atom": 2.1}]}, "ground_state": {"method": "r²SCAN+U", "program": "dft", "energy_above_hull_meV_per_atom": 140}, "notes_on_the_results": {"notes": ["By their coarse meshes of k-points, the list's energies can be several meV off.", "The crystal's relaxation began in space group C2/c with 20 atoms in the primitive cell, and didn't keep that symmetry.", "Spins are opposed in all of the Co–Cu1 pairs at 3.02 Å and in all of the Cu2–Cu2 pairs at 3.05 Å.", "This is the lowest state found from 18 collinear starts. The list's distances and energies, per Cu or Co atom, are from rougher runs with fewer k-points, on the structure relaxed from parallel spins. With the two compared states relaxed and with the full k-points, this state lies 4.8 meV per Cu or Co atom below the state whose large Co spins are parallel. The list leaves out further states, from +2.3 up.", "The electrons with a U may settle in several states, and this is the lowest that a search found in this cell. The orbitals with a U have less symmetry than the starting structure, and the atoms were free to follow.", "The crystal has moments on Cu, which has no U, and in our tests on such compounds the gap in r²SCAN+U was typically a third of HSE06's."]}}